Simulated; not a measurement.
{"formula": "La2CoAl8", "space_group": "P4/mmm", "property": "electric field gradients and quadrupole couplings", "method": {"name": "r²SCAN", "program": "dft", "known_error": "In our tests on 74 crystals, 83 quadrupole couplings of various elements lay typically 10% from the measured ones, and within 25% four times in five, though small ones can be far off."}, "notes": ["The gradients are for atoms at rest. Vzz is the tensor's principal value of largest size. A coupling is the size of eQVzz/h, for the isotope's tabulated quadrupole moment Q (Stone, IAEA, INDC(NDS)-0833, 2021). A site's number counts its element's sites in the structure's order.", "The remaining notes are on the crystal's structure and ground state.", "r²SCAN puts the magnetic metals Cr, Fe and Co too low in energy beside many of their compounds, so one that has been made can seem unstable, most of all where that element is among its competing phases."], "caution": "Some of these results are doubtful; see the notes after them.", "values": {"sites": {"La": {"Vzz_1e21_V_per_m2": 1.8, "asymmetry": 0.0, "isotope": "139La", "quadrupole_coupling_size_MHz": 8.96, "highest_NQR_line_MHz": 1.92}, "Co": {"Vzz_1e21_V_per_m2": -1.77, "asymmetry": 0.0, "isotope": "59Co", "quadrupole_coupling_size_MHz": 18.0, "highest_NQR_line_MHz": 3.85}, "Al1": {"Vzz_1e21_V_per_m2": 2.13, "asymmetry": 0.2, "Vzz_axis": "at right angles to c", "isotope": "27Al", "quadrupole_coupling_size_MHz": 7.55, "highest_NQR_line_MHz": 2.25}, "Al2": {"Vzz_1e21_V_per_m2": 1.84, "asymmetry": 0.0, "Vzz_axis": "along c", "isotope": "27Al", "quadrupole_coupling_size_MHz": 6.54, "highest_NQR_line_MHz": 1.96}, "Al3": {"Vzz_1e21_V_per_m2": 4.23, "asymmetry": 0.31, "Vzz_axis": "at right angles to c", "isotope": "27Al", "quadrupole_coupling_size_MHz": 15.0, "highest_NQR_line_MHz": 4.42}}}, "structure": {"cell": {"a": 4.33, "c": 11.539}, "sites": [["La", "2g", 0, 0, 0.3035], ["Co", "1a", 0, 0, 0], ["Al", "2e", 0, 0.5, 0.5], ["Al", "2h", 0.5, 0.5, 0.2997], ["Al", "4i", 0, 0.5, 0.1108]], "relaxed_in": "r²SCAN", "starting_structure": "a guess, made by putting other elements into a structure that a learned potential had relaxed, and scaling its cell"}, "ground_state": {"method": "r²SCAN", "program": "dft", "energy_above_hull_meV_per_atom": 150, "magnetic_order": "none"}, "notes_on_the_results": {"notes": ["By Löwdin's projections, Al1's p orbital along the axis of Vzz holds 0.57 electrons, and the two across it 0.69 each on average; Al2's p orbital along the axis of Vzz holds 0.62 electrons, and the two across it 0.69 each on average; Al3's p orbital along the axis of Vzz holds 0.54 electrons, and the two across it 0.77 each on average. These counts move charge from anions to cations, so they compare only between sites with like neighbours, and to about 0.03 electron. In our tests such counts followed large changes of a gradient, but not always those of about 10%.", "At La and Co, a coarser mesh of k-points may change the gradient by up to a quarter, or by 0.04 × 10²¹ V/m² where it is small."]}, "run_times": {"this_property": ["r²SCAN single point with electric field gradients (11 atoms, 864 k-points): 8 s on 16 vCPUs (AMD EPYC).", "r²SCAN single point with electric field gradients (11 atoms, 384 k-points): 12 s on 4 vCPUs (AMD EPYC).", "r²SCAN single point (11 atoms, 384 k-points): 17 s on 4 vCPUs (AMD EPYC).", "Together these used 4.1 vCPU-minutes."]}}